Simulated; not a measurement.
{"formula": "CrPd6Cu3", "space_group": "P2_1/m", "property": "relaxed structure and formation energy", "method": {"name": "r²SCAN", "program": "dft", "known_error": "On magnetic metals in our tests, it missed measured formation enthalpies by 0.08 eV per atom and volumes by 2% on average. Its competing phases and elements may have used any of our builds. Put on one zero, their energies agreed within 0.13 meV per atom in nine of ten, but about one magnetic run in fifty ended in another state."}, "notes": ["A learned potential took the relaxation's first steps, and DFT finished it. No distortion of lower symmetry was looked for, except any that an order of spins or orbitals brings, so the crystal may be unstable against one.", "The hull is built from a list of measured and predicted phases of these elements, in the same method. Most of those were relaxed by a learned potential and then loosely by DFT, which in a few left the potential's cell as it was.", "In our tests the cohesive energies of 22 transition metals missed by 0.4 eV per atom on average, and a compound carries its elements' errors in proportion.", "The states at the Fermi level are averaged over about 0.1 eV.", "A label such as Pd1 counts that element's sites, in the structure's order.", "The formation energy is relative to antiferromagnetic bcc Cr, fcc Pd (ferromagnetic in r²SCAN, unlike the real metal; the moments lower that metal by about 10 meV per Pd atom) and fcc Cu.", "Our list of phases has no other structure of this formula, so none was compared.", "r²SCAN puts the magnetic metals Cr, Fe and Co too low in energy beside many of their compounds, so one that has been made can seem unstable, most of all where that element is among its competing phases. In our tests, the formation energies of CoSb, Co₂P, Zr₂Co, HfCo₂, FeGe, FeSi and Cr₃Si lay about 0.1 to 0.2 eV per atom above measured ones, but those of Pt's alloys with Cr or Fe (CrPt₃, FePt, FePt₃ and Fe₃Pt) lay about as far below.", "A non-collinear magnetic order, of which none was calculated, may be lower.", "r²SCAN can give a metal moments that are too large, or that the real one lacks, and can choose the wrong order."], "values": {"formation_energy_eV_per_atom": -0.096, "energy_above_hull_meV_per_atom": 42, "cohesive_energy_eV_per_atom": 4.07, "band_gap_eV": 0.0, "states_at_fermi_level_per_eV_per_atom": 0.71, "unenhanced_sommerfeld_coefficient_mJ_per_K2_per_mol_of_atoms": 1.68, "density_g_per_cm3": 10.53, "volume_Å3_per_atom": 13.9, "magnetic_order": "antiferromagnetic", "kind_of_order_is_decided_in_this_method": true, "net_moment_μB_per_formula_unit": 0.0, "dimensions_of_bonding": 3, "is_polar": false, "nearest_neighbours_Å": {"Cr–Pd": 2.59, "Pd–Cu": 2.59, "Pd–Pd": 2.69}, "neighbours": {"Cr": "8 Pd at 2.59 to 2.66 Å, 2 Cr at 2.84 Å and 2 Cu at 2.85 and 2.86 Å [anticuboctahedron]", "Pd1 and Pd4": "4 Cu at 2.59 to 2.76 Å, 3 Cr at 2.65 to 2.66 Å and 5 Pd at 2.72 to 2.85 Å [anticuboctahedron]", "Pd2": "1 Cr at 2.61 Å, 5 Cu (3 at 2.62, 1 at 2.66 and 1 at 2.67 Å) and 6 Pd at 2.70 to 2.87 Å [anticuboctahedron]", "Pd3": "7 Cu at 2.62 to 2.68 Å and 5 Pd (1 at 2.71, 1 at 2.72 and 3 at 2.75 Å) [anticuboctahedron]", "Pd5": "8 Pd at 2.69 to 2.76 Å and 4 Cu (1 at 2.73, 2 at 2.75 and 1 at 2.77 Å) [anticuboctahedron]", "Pd6": "1 Cr at 2.59 Å, 4 Cu (1 at 2.65, 2 at 2.67 and 1 at 2.71 Å) and 7 Pd at 2.69 to 2.87 Å [anticuboctahedron]", "Cu1": "11 Pd at 2.67 to 2.77 Å and 1 Cu at 2.69 Å [anticuboctahedron]", "Cu2": "9 Pd at 2.59 to 2.73 Å, 2 Cu at 2.75 Å and 1 Cr at 2.85 Å [anticuboctahedron]", "Cu3": "8 Pd at 2.59 to 2.67 Å, 3 Cu (1 at 2.69 and 2 at 2.75 Å) and 1 Cr at 2.86 Å [anticuboctahedron]"}, "lowest_mixture_of_other_formulas": [{"formula": "PdCu", "space_group": "Pm-3m", "share_of_atoms": 0.6, "formation_energy_eV_per_atom": -0.124, "structure_is_from": "the Materials Project"}, {"formula": "CrPd3", "space_group": "Pm-3m", "share_of_atoms": 0.4, "formation_energy_eV_per_atom": -0.161, "structure_is_from": "the Materials Project"}], "energy_above_that_mixture_meV_per_atom": 42}, "structure": {"cell": {"a": 7.194, "b": 4.396, "c": 9.502, "beta": 112.34}, "sites": [["Cr", "2e", 0.0402, 0.25, 0.4209], ["Pd", "2e", 0.1478, 0.25, 0.7209], ["Pd", "2e", 0.3418, 0.25, 0.332], ["Pd", "2e", 0.5347, 0.25, 0.9261], ["Pd", "2e", 0.738, 0.25, 0.5152], ["Pd", "2e", 0.8404, 0.25, 0.8263], ["Pd", "2e", 0.9276, 0.25, 0.128], ["Cu", "2e", 0.2368, 0.25, 0.0307], ["Cu", "2e", 0.4459, 0.25, 0.6322], ["Cu", "2e", 0.6249, 0.25, 0.2222]], "relaxed_in": "r²SCAN", "before_relaxation": {"source": "a calculated one from the Alexandria database", "space_group": "P2_1/m", "cell": {"a": 7.251, "b": 4.46, "c": 9.572, "beta": 111.88}, "sites": [["Cr", "2e", 0.0416, 0.25, 0.4161], ["Pd", "2e", 0.1452, 0.25, 0.7139], ["Pd", "2e", 0.3424, 0.25, 0.3313], ["Pd", "2e", 0.5327, 0.25, 0.9237], ["Pd", "2e", 0.7435, 0.25, 0.5124], ["Pd", "2e", 0.8408, 0.25, 0.8239], ["Pd", "2e", 0.9268, 0.25, 0.1269], ["Cu", "2e", 0.2357, 0.25, 0.0286], ["Cu", "2e", 0.4476, 0.25, 0.6291], ["Cu", "2e", 0.6255, 0.25, 0.2199]]}}, "run_times": {"relaxation_and_ground_state": ["The learned potential PET-OMat, first guess at the structure, which DFT may not use (20 atoms): 13 s on 4 vCPUs (AMD EPYC).", "r²SCAN single point (20 atoms, 36 k-points, spin-polarised): 59 s on 4 vCPUs (Intel Xeon).", "r²SCAN single point, 15 runs (spin-polarised): from 35 s (20 atoms, 180 k-points, light settings) to 2.2 min (40 atoms, 90 k-points, light settings) on 16 vCPUs (Intel Xeon), summing to 19 min.", "r²SCAN relaxation, 2 runs (spin-polarised, 6 steps): 77 s (20 atoms, 140 k-points) and 1.8 min (40 atoms, 84 k-points) on 16 vCPUs (Intel Xeon).", "r²SCAN single point with band energies, 2 runs (40 atoms, 160 k-points, bands at 73 k-points, spin-polarised): 3.3 to 3.9 min each on 16 vCPUs (Intel Xeon).", "Together these used 8.0 vCPU-hours."]}}